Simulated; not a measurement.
{"material": "Mg(0001) on WO₃(010) (monoclinic tungsten trioxide structure)", "family": "metal films on ceramics with which they would react", "design": {"metal": "Mg(0001)", "substrate": "WO3(010)"}, "interface": "Mg(0001) on WO₃(010) (monoclinic tungsten trioxide structure)", "metal_structure": "hcp", "model": "A clean film on a clean face, at 0 K. It is strained to a common cell with at least six of its atoms to a layer, and never to a smaller one or a multiple of that, even where the two lattices match, so it usually meets the face at many different sites. The work of adhesion is the work to part them, or twice the metal's surface energy if that is less. The contact angle follows from it by the Young–Dupré equation.", "method": "r²SCAN+rVV10 with PAW at 450 eV, in the DFT code. The learned potential PET-MAD searched for the face's reconstruction and the film's placing, and DFT relaxed the lowest that it found, with the ceramic's lower half held and the film's outer layers rigid. There is no dipole correction. Each material's crystal and surface energy, and an insulator's band edges, were calculated once beforehand, and aren't among this design's timed runs.", "check_against_measurements": {"summary": "This method failed its check. On 45 pairs that would react, changes in the work of adhesion were 1.3 J/m² from those of liquid drops, mostly read at second hand, where 0.45 was allowed and predicting none gives 0.94. Under half of the large changes had the right sign. The drops' works were divided by 0.78, for temperature. A real drop lies on the products of its reaction, while this film lies on the unreacted crystal. The angle was not scored, and the height and any barrier are unchecked.", "properties": {}}, "warnings": ["To fit the cell, the film is strained by over 7% in one direction, far more than a thick film would hold. The work to part is that strained film's, while the metal's surface energy, which sets the contact angle and caps the work of adhesion, is the unstrained one.", "A barrier below about 1 eV may be no barrier at all, since r²SCAN's Fermi level stops near its own conduction edge, which lies up to 0.8 eV below HSE06's.", "There is no Hubbard U, and no spin unless the metal is a magnet, so electrons that pass to the oxide's cations are poorly described."], "caution": "Some of these results are doubtful; see the notes after them.", "work_of_adhesion_J_per_m2": 1.33, "work_to_part_J_per_m2": 2.01, "work_to_part_before_sides_relax_J_per_m2": 5.27, "work_to_part_by_PET_MAD_J_per_m2": 1.84, "given_back_as_sides_relax_J_per_m2": {"film": 0.25, "ceramic": 3.01}, "contact_angle_degrees": 0, "metal_surface_energy_J_per_m2": 0.66, "ceramic_surface_energy_mean_of_both_faces_J_per_m2": 0.78, "first_layer_above_highest_ceramic_atom_angstrom": 0.36, "first_layer_to_nearest_ceramic_atom": {"Mg–O": {"least_angstrom": 1.94, "mean_angstrom": 2.01, "film_atoms": 12, "film_atoms_near_the_least": 12, "near_means_within_angstrom": 0.35}, "Mg–W": {"least_angstrom": 2.93, "mean_angstrom": 3.07, "film_atoms": 12, "film_atoms_near_the_least": 12, "near_means_within_angstrom": 0.35}}, "in_the_top_angstrom_of_a_cell_of_the_bare_face": "2 O", "area_angstrom2": 110.9, "film_principal_strains": [0.0931, -0.0374], "angle_as_laid_between_film_shortest_in_plane_bond_and_face_shortest_repeat_degrees": 11.8, "k_mesh": [3, 3, 1], "electron_barrier_with_HSE06_edges_eV": -0.1, "ceramic_HSE06_gap_on_its_mesh_eV": 3.1, "barrier_range_over_the_middle_atoms_eV": 1.24, "barrier_definition": "The bulk's HSE06 conduction edge, lined up on the electrostatic potential at the slab's middle atoms, less the slab's r²SCAN+rVV10 Fermi level. The range is the span of those atoms' line-ups. That span is between single sites of a thin, relaxed slab, and isn't the mean's error. In 173 test designs the innermost atoms alone moved the mean by at most about 0.25 eV.", "bulk_HSE06_and_r2SCAN_edges_seconds_on_16_CPUs": 1172, "crystals": ["WO₃ is indexed in P21/c, with a = 7.277 Å, b = 7.432 Å, c = 10.402 Å, β = 132.9°, as DFT relaxed it. It started from the Crystallography Open Database's entry 2106382, which PET-MAD relaxed first."], "structure_relaxed_by_PET_MAD": {"cell_angstrom": [[-10.402, 0.0, 0.0], [-0.491, -10.657, 0.0], [0.0, 0.0, 34.856]], "elements": ["O", "O", "O", "O", "O", "O", "O", "O", "O", "O", "W", "W", "O", "O", "W", "W", "W", "W", "O", "O", "W", "W", "O", "O", "O", "O", "O", "O", "O", "O", "O", "O", "O", "O", "O", "O", "O", "O", "O", "O", "O", "O", "W", "W", "O", "O", "W", "W", "W", "W", "O", "O", "W", "W", "O", "O", "O", "O", "O", "O", "O", "O", "O", "O", "O", "O", "O", "O", "O", "O", "O", "O", "O", "O", "W", "W", "O", "O", "W", "W", "W", "W", "O", "O", "W", "W", "O", "O", "O", "O", "O", "O", "O", "O", "O", "O", "O", "O", "O", "O", "O", "O", "O", "O", "O", "O", "W", "W", "O", "O", "W", "W", "W", "W", "O", "O", "W", "W", "O", "O", "O", "O", "O", "O", "O", "O", "O", "O", "Mg", "Mg", "Mg", "Mg", "Mg", "Mg", "Mg", "Mg", "Mg", "Mg", "Mg", "Mg", "Mg", "Mg", "Mg", "Mg", "Mg", "Mg", "Mg", "Mg", "Mg", "Mg", "Mg", "Mg", "Mg", "Mg", "Mg", "Mg", "Mg", "Mg", "Mg", "Mg", "Mg", "Mg", "Mg", "Mg", "Mg", "Mg", "Mg", "Mg", "Mg", "Mg", "Mg", "Mg", "Mg", "Mg", "Mg", "Mg"], "positions_angstrom": [[-8.377, -10.39, 5.506], [-2.93, -5.062, 5.506], [-5.122, -7.87, 5.5], [-10.078, -2.541, 5.5], [-6.612, -3.973, 7.449], [-1.656, -9.302, 7.449], [-1.372, -1.205, 7.168], [-6.818, -6.534, 7.168], [-6.393, -1.299, 7.172], [-1.437, -6.628, 7.172], [-2.588, -0.074, 7.977], [-8.034, -5.403, 7.977], [-6.759, -9.204, 7.33], [-1.313, -3.875, 7.33], [-5.461, -2.696, 7.947], [-0.505, -8.024, 7.947], [-5.316, -7.783, 7.171], [-10.271, -2.454, 7.171], [-3.939, -1.248, 7.955], [-9.386, -6.576, 7.955], [-8.098, -10.426, 7.167], [-2.652, -5.098, 7.167], [-4.166, -9.262, 7.634], [-9.122, -3.933, 7.634], [-9.434, -9.123, 7.674], [-3.988, -3.794, 7.674], [-4.087, -6.492, 7.599], [-9.043, -1.163, 7.599], [-5.77, -2.612, 9.642], [-0.814, -7.94, 9.642], [-2.152, -0.018, 9.65], [-7.598, -5.347, 9.65], [-7.841, -10.633, 9.49], [-2.395, -5.304, 9.49], [-5.746, -7.77, 9.48], [-0.299, -2.441, 9.48], [-4.104, -1.154, 11.272], [-9.55, -6.483, 11.272], [-4.126, -9.114, 11.218], [-9.081, -3.785, 11.218], [-9.368, -9.124, 11.185], [-3.922, -3.795, 11.185], [-2.76, -0.066, 11.748], [-8.206, -5.394, 11.748], [-9.214, -1.071, 11.279], [-4.259, -6.399, 11.279], [-5.391, -2.744, 11.793], [-0.436, -8.072, 11.793], [-5.416, -7.758, 11.188], [-10.371, -2.43, 11.188], [-1.587, -9.434, 11.836], [-6.543, -4.106, 11.836], [-8.059, -10.465, 11.204], [-2.613, -5.136, 11.204], [-1.448, -1.425, 11.801], [-6.894, -6.754, 11.801], [-6.691, -1.37, 11.801], [-1.736, -6.699, 11.801], [-6.713, -9.351, 11.624], [-1.267, -4.022, 11.624], [-4.888, -2.607, 13.429], [-10.335, -7.936, 13.429], [-3.487, -10.547, 13.436], [-8.442, -5.219, 13.436], [-8.688, -10.547, 13.567], [-3.242, -5.219, 13.567], [-5.134, -7.936, 13.574], [-10.089, -2.607, 13.574], [-6.508, -4.054, 15.271], [-1.546, -9.354, 15.29], [-1.494, -1.385, 15.131], [-6.953, -6.717, 15.141], [-6.671, -1.445, 15.098], [-1.723, -6.756, 15.189], [-2.967, -10.495, 15.466], [-7.936, -5.169, 15.457], [-6.801, -9.434, 15.177], [-1.35, -4.113, 15.222], [-5.179, -2.492, 15.453], [-10.628, -7.825, 15.489], [-5.648, -8.065, 15.208], [-0.193, -2.732, 15.213], [-4.033, -1.096, 15.565], [-9.498, -6.415, 15.538], [-7.947, -0.07, 15.262], [-3.006, -5.387, 15.255], [-4.194, -9.132, 15.811], [-9.148, -3.784, 15.812], [-9.335, -9.128, 15.773], [-3.871, -3.798, 15.786], [-4.358, -6.484, 15.738], [-9.308, -1.168, 15.757], [-5.528, -2.47, 17.308], [-0.505, -7.726, 17.412], [-2.695, -10.736, 17.357], [-7.82, -5.411, 17.351], [-7.262, -0.07, 17.36], [-2.442, -5.458, 17.513], [-6.052, -7.883, 17.382], [-0.746, -2.637, 17.457], [-3.802, -1.535, 19.207], [-8.995, -6.978, 19.531], [-4.495, -9.494, 18.993], [-9.669, -4.303, 19.25], [-9.683, -9.624, 18.847], [-4.328, -4.273, 19.164], [-3.04, -10.712, 19.148], [-8.091, -5.261, 19.16], [-9.28, -1.698, 19.37], [-3.878, -6.971, 19.694], [-5.382, -2.682, 19.122], [-10.682, -8.049, 19.207], [-5.468, -7.845, 19.016], [-0.444, -2.818, 19.159], [-1.84, -9.233, 19.469], [-6.977, -3.699, 19.262], [-8.06, -0.39, 18.908], [-2.781, -5.403, 19.21], [-1.309, -1.3, 20.227], [-6.322, -6.221, 19.596], [-6.425, -1.035, 19.854], [-1.271, -6.477, 19.966], [-6.55, -8.658, 20.347], [-1.973, -3.804, 20.106], [-5.181, -2.842, 21.211], [-10.419, -8.557, 21.155], [-3.721, -10.614, 21.315], [-7.772, -5.219, 21.242], [-9.17, -9.85, 21.924], [-10.966, -12.255, 21.876], [-9.181, -4.211, 22.034], [-10.912, -6.856, 21.908], [-12.217, -9.543, 21.516], [-14.094, -12.728, 21.13], [-12.207, -4.371, 22.048], [-14.056, -6.984, 21.811], [-16.027, -10.331, 20.652], [-7.407, -12.548, 21.702], [-16.144, -4.785, 20.997], [-7.648, -7.23, 21.15], [-8.851, -7.726, 24.258], [-10.954, -10.414, 24.319], [-9.113, -12.939, 24.274], [-10.599, -5.136, 24.415], [-12.586, -7.814, 24.285], [-14.37, -10.408, 23.393], [-12.779, -13.058, 24.275], [-14.173, -5.108, 24.218], [-15.948, -7.72, 24.156], [-7.167, -10.391, 24.096], [-16.057, -13.05, 24.221], [-7.078, -5.0, 24.246], [-9.09, -9.742, 26.794], [-10.946, -12.406, 26.794], [-8.844, -4.413, 26.794], [-10.701, -7.078, 26.794], [-12.557, -9.742, 26.794], [-14.413, -12.406, 26.794], [-12.312, -4.413, 26.794], [-14.168, -7.078, 26.794], [-16.024, -9.742, 26.794], [-7.479, -12.406, 26.794], [-15.779, -4.413, 26.794], [-7.233, -7.078, 26.794], [-9.008, -7.966, 29.356], [-10.864, -10.63, 29.356], [-9.253, -13.294, 29.356], [-10.619, -5.302, 29.356], [-12.475, -7.966, 29.356], [-14.331, -10.63, 29.356], [-12.72, -13.294, 29.356], [-14.086, -5.302, 29.356], [-15.942, -7.966, 29.356], [-7.397, -10.63, 29.356], [-16.188, -13.294, 29.356], [-7.152, -5.302, 29.356]]}, "structure_relaxed_by_DFT": {"cell_angstrom": [[-10.402, 0.0, 0.0], [-0.491, -10.657, 0.0], [0.0, 0.0, 34.856]], "elements": ["O", "O", "O", "O", "O", "O", "O", "O", "O", "O", "W", "W", "O", "O", "W", "W", "W", "W", "O", "O", "W", "W", "O", "O", "O", "O", "O", "O", "O", "O", "O", "O", "O", "O", "O", "O", "O", "O", "O", "O", "O", "O", "W", "W", "O", "O", "W", "W", "W", "W", "O", "O", "W", "W", "O", "O", "O", "O", "O", "O", "O", "O", "O", "O", "O", "O", "O", "O", "O", "O", "O", "O", "O", "O", "W", "W", "O", "O", "W", "W", "W", "W", "O", "O", "W", "W", "O", "O", "O", "O", "O", "O", "O", "O", "O", "O", "O", "O", "O", "O", "O", "O", "O", "O", "O", "O", "W", "W", "O", "O", "W", "W", "W", "W", "O", "O", "W", "W", "O", "O", "O", "O", "O", "O", "O", "O", "O", "O", "Mg", "Mg", "Mg", "Mg", "Mg", "Mg", "Mg", "Mg", "Mg", "Mg", "Mg", "Mg", "Mg", "Mg", "Mg", "Mg", "Mg", "Mg", "Mg", "Mg", "Mg", "Mg", "Mg", "Mg", "Mg", "Mg", "Mg", "Mg", "Mg", "Mg", "Mg", "Mg", "Mg", "Mg", "Mg", "Mg", "Mg", "Mg", "Mg", "Mg", "Mg", "Mg", "Mg", "Mg", "Mg", "Mg", "Mg", "Mg"], "positions_angstrom": [[-8.377, -10.39, 5.506], [-2.93, -5.062, 5.506], [-5.122, -7.87, 5.5], [-10.078, -2.541, 5.5], [-6.612, -3.973, 7.449], [-1.656, -9.302, 7.449], [-1.372, -1.205, 7.168], [-6.818, -6.534, 7.168], [-6.393, -1.299, 7.172], [-1.437, -6.628, 7.172], [-2.588, -0.074, 7.977], [-8.034, -5.403, 7.977], [-6.759, -9.204, 7.33], [-1.313, -3.875, 7.33], [-5.461, -2.696, 7.947], [-0.505, -8.024, 7.947], [-5.316, -7.783, 7.171], [-10.271, -2.454, 7.171], [-3.939, -1.248, 7.955], [-9.386, -6.576, 7.955], [-8.098, -10.426, 7.167], [-2.652, -5.098, 7.167], [-4.166, -9.262, 7.634], [-9.122, -3.933, 7.634], [-9.434, -9.123, 7.674], [-3.988, -3.794, 7.674], [-4.087, -6.492, 7.599], [-9.043, -1.163, 7.599], [-5.77, -2.612, 9.642], [-0.814, -7.94, 9.642], [-2.152, -0.018, 9.65], [-7.598, -5.347, 9.65], [-7.841, -10.633, 9.49], [-2.395, -5.304, 9.49], [-5.746, -7.77, 9.48], [-0.299, -2.441, 9.48], [-4.104, -1.154, 11.272], [-9.55, -6.483, 11.272], [-4.126, -9.114, 11.218], [-9.081, -3.785, 11.218], [-9.368, -9.124, 11.185], [-3.922, -3.795, 11.185], [-2.76, -0.066, 11.748], [-8.206, -5.394, 11.748], [-9.214, -1.071, 11.279], [-4.259, -6.399, 11.279], [-5.391, -2.744, 11.793], [-0.436, -8.072, 11.793], [-5.416, -7.758, 11.188], [-10.371, -2.43, 11.188], [-1.587, -9.434, 11.836], [-6.543, -4.106, 11.836], [-8.059, -10.465, 11.204], [-2.613, -5.136, 11.204], [-1.448, -1.425, 11.801], [-6.894, -6.754, 11.801], [-6.691, -1.37, 11.801], [-1.736, -6.699, 11.801], [-6.713, -9.351, 11.624], [-1.267, -4.022, 11.624], [-4.888, -2.607, 13.429], [-10.335, -7.936, 13.429], [-3.487, -10.547, 13.436], [-8.442, -5.219, 13.436], [-8.688, -10.547, 13.567], [-3.242, -5.219, 13.567], [-5.134, -7.936, 13.574], [-10.089, -2.607, 13.574], [-6.485, -4.079, 15.234], [-1.527, -9.409, 15.326], [-1.522, -1.44, 15.163], [-6.987, -6.748, 15.135], [-6.703, -1.473, 15.134], [-1.755, -6.802, 15.165], [-2.99, -10.544, 15.537], [-7.96, -5.197, 15.438], [-6.781, -9.464, 15.15], [-1.319, -4.165, 15.184], [-5.223, -2.538, 15.478], [-10.671, -7.861, 15.529], [-5.645, -8.078, 15.21], [-0.193, -2.758, 15.206], [-4.06, -1.109, 15.639], [-9.525, -6.409, 15.626], [-7.956, -0.062, 15.262], [-3.011, -5.395, 15.253], [-4.172, -9.136, 15.784], [-9.12, -3.755, 15.801], [-9.304, -9.105, 15.756], [-3.848, -3.796, 15.795], [-4.382, -6.475, 15.727], [-9.333, -1.138, 15.78], [-5.578, -2.566, 17.365], [-0.591, -7.894, 17.42], [-2.688, -10.736, 17.421], [-7.74, -5.266, 17.338], [-7.201, 0.031, 17.323], [-2.4, -5.535, 17.444], [-5.999, -7.9, 17.341], [-0.743, -2.79, 17.42], [-3.72, -1.644, 19.195], [-8.988, -6.985, 19.07], [-4.489, -9.524, 19.018], [-9.558, -4.356, 19.533], [-9.607, -9.742, 18.987], [-4.218, -4.358, 19.096], [-3.028, -10.773, 19.224], [-7.969, -5.372, 19.128], [-9.101, -1.845, 18.961], [-3.832, -7.032, 19.67], [-5.243, -2.805, 19.148], [-10.586, -8.15, 19.2], [-5.44, -7.87, 18.986], [-0.315, -2.906, 19.091], [-1.751, -9.304, 19.723], [-6.926, -3.716, 19.573], [-7.918, -0.481, 18.85], [-2.686, -5.517, 19.152], [-1.144, -1.38, 19.986], [-6.226, -6.183, 19.468], [-6.322, -1.057, 19.806], [-1.216, -6.591, 19.899], [-6.623, -8.638, 20.239], [-1.782, -3.97, 19.921], [-5.173, -2.922, 21.218], [-9.868, -8.257, 21.141], [-3.753, -10.675, 21.195], [-7.879, -5.578, 21.228], [-9.367, -10.054, 21.785], [-11.231, -12.301, 21.902], [-9.26, -4.314, 21.738], [-11.089, -6.924, 21.905], [-12.612, -9.56, 21.774], [-14.398, -12.595, 21.599], [-12.32, -4.313, 21.945], [-14.159, -6.945, 21.804], [-16.078, -10.262, 20.74], [-7.472, -12.655, 21.567], [-16.326, -4.858, 21.176], [-8.007, -7.529, 21.112], [-9.095, -7.835, 24.33], [-11.064, -10.454, 24.299], [-9.259, -13.061, 24.179], [-10.694, -5.129, 24.328], [-12.684, -7.801, 24.305], [-14.56, -10.437, 24.209], [-12.955, -13.112, 24.297], [-14.358, -5.117, 24.176], [-16.139, -7.768, 24.094], [-7.379, -10.441, 24.061], [-16.336, -13.116, 24.288], [-7.31, -5.12, 24.21], [-9.279, -9.782, 26.772], [-11.135, -12.446, 26.772], [-9.033, -4.453, 26.772], [-10.89, -7.117, 26.772], [-12.746, -9.782, 26.772], [-14.602, -12.446, 26.772], [-12.501, -4.453, 26.772], [-14.357, -7.117, 26.772], [-16.213, -9.782, 26.772], [-7.668, -12.446, 26.772], [-15.968, -4.453, 26.772], [-7.422, -7.117, 26.772], [-9.197, -8.006, 29.334], [-11.053, -10.67, 29.334], [-9.442, -13.334, 29.334], [-10.808, -5.341, 29.334], [-12.664, -8.006, 29.334], [-14.52, -10.67, 29.334], [-12.91, -13.334, 29.334], [-14.275, -5.341, 29.334], [-16.131, -8.006, 29.334], [-7.586, -10.67, 29.334], [-16.377, -13.334, 29.334], [-7.341, -5.341, 29.334]]}, "work_of_adhesion_is_capped": "The calculated work to part is larger than the metal's own work of cohesion, so the work of adhesion is the latter. The work to part is the interface's, and a margin of under about 0.1 J/m² doesn't settle which would break first.", "notes_on_the_results": {"known_limit": "The work to part is the strained film's, while the metal's surface energy is the unstrained one. The contact angle, the cap on the work of adhesion and any interface energy therefore mix the two, and may be biased where the strain changes the film's area by over 5%, as it does in this cell. The size of that bias wasn't calculated. The size of a negative barrier is unsure. Such a value says only that this method finds no barrier, with r²SCAN+rVV10's Fermi level above even HSE06's bulk conduction edge. Electrons can then enter the ceramic and bend its bands over 1 to 3 nm, so the value depends on the depth at which it's read, which here is the middle of a thin slab. On TiO₂ and titanates, and less so on NaTaO₃ and WO₃, a negative value may come more from the line-up than from bending, as it depends on which atoms place the edge. Which atoms place the edge correctly wasn't established.", "warnings": ["By PET-MAD's energies of known phases, these two would react, by 1.24 eV an atom. This is their contact before any new phase has grown."]}, "run_times": ["search of a film's placings with PET-MAD (176 atoms): 266 s on 16 vCPUs (Intel Xeon).", "r²SCAN+rVV10 relaxation of a slab, 6 runs (48 to 176 atoms): 37 to 4,299 s each on 16 vCPUs (Intel Xeon).", "r²SCAN+rVV10 levels of a slab (176 atoms): 153 s on 16 vCPUs (Intel Xeon)."]}